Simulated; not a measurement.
{"subject": "A step of wet etching: the Si–Si bond of Si(OH)₃–SiH₂PH₂, attacked in water by H₂O₂, as an oxidant, with 3 further water molecules", "context": "The cluster is a free molecule that stands for one site of phosphorus-doped silicon, with no lattice to hold it. The etchant is met in peroxide baths. Clusters and etchants are crossed systematically, so this needn't be a workable etch, and one step's rate isn't a film's etch rate.", "cluster_smiles": "O[Si:1](O)(O)[SiH2:2]P", "etchant_smiles": "[OH:3][OH:4]", "numbered_atoms": "1 is the centre, 2 leaves it, and 3 or an atom like it attacks, and parts from 4. Protons on N, O, S and halogens are free to move, so the names are of the starting forms.", "total_charge": 0, "method": {"search": "A learned potential (OrbMol-v2), with a correction for the solvent that we fitted to DFT, searched at random for the complexes, intermediates and saddles, with protons passing directly or by way of the other molecules. It kept only paths on which the named etchant breaks the named bond, though a water may bind the centre too, and which leave the cluster's other bonds whole. So an attack by another of the molecules, on another bond or on a capping group may be faster. Most of that search ran on a quicker network that we taught to copy the potential, which then refined the lowest. All structures are closed shells, so no path by way of radicals, or of the solid's own electrons and holes, was searched.", "structures_and_vibrations": "B3LYP-D4 in PySCF, in a C-PCM continuum of water with SMD's radii (but at least 2 Å for metals), then converged the lowest candidates, followed each saddle downhill to both its ends by relaxations in short steps, and gave the vibrations, by differences of its forces. Its basis is def2-SVP on H to F, and def2-TZVP on heavier atoms without the main groups' f functions, with diffuse functions on N, chalcogens and halogens. Every structure, vibration and energy here is from DFT or beyond. ", "energies": "Final energies are single points by PySCF, in the def2-TZVPD basis with density fitting, in SMD's continuum of water at 25 °C, with SMD18's radii for Br and I and at least 2 Å for each metal. Elements past Kr have def2's scalar-relativistic core potentials, and there is no other relativity, no spin–orbit coupling and no counterpoise correction. The second continuum is C-PCM, with 1.2 times the van der Waals radii (1.32 Å for H, and at least 2.4 Å for metals) and no surface tensions. The values in a vacuum are on the same structures. There most ions with two or more negative charges don't bind their last electrons, which only the basis holds in. CCSD(T) is a composite estimate of its basis limit in a vacuum, with ωB97M-V's solvation energy added: Hartree–Fock in quadruple zeta, MP2's correlation extrapolated from triple and quadruple zeta (both by PySCF), and Psi4's DLPNO-CCSD(T) less its local MP2 in triple zeta, with its normal cut-offs, but for a tight one on pairs and looser ones on triples. The bases are jun-cc-pV(n+d)Z for H, B to F and Al to Cl, cc-pwCVnZ for the d block, and aug-cc-pwCVnZ less its highest diffuse shell for the heavier p block, with core potentials from Cu on. The d block's outer cores and the heavier p block's d shells are correlated, and other cores are frozen. On 14 small reactions of ours, the local approximation was 0.014 eV (0.6% of their mean size) from canonical CCSD(T) on average, and at most 0.04 eV (3%), and bound every complex a little too weakly.", "charges_and_bond_orders": "Charges, Wiberg's bond orders (both in intrinsic atomic orbitals) and frontier levels are ωB97M-V's in SMD. Atoms are numbered by their lines in that point's own structure, and angles are in degrees.", "free_energies": "A free energy adds to each method's energy the zero-point and thermal terms of a rigid rotor and harmonic oscillator, with Grimme's free-rotor entropy for soft modes, at 1 mol/L. Each state is the lowest arrangement that was found for it, with no symmetry number or entropy of conformers, so values are for one bond. Changes of conformer and of hydrogen bonds, the moves of protons away from an intermediate's centre or within the reactants' and products' complexes, and a metal's uptake of water are all taken to be fast.", "barriers_and_rates": "The barrier is the largest rise in free energy along the path, from the separate reactants, their complex, or any intermediate that is reached before that rise's top. B3LYP-D4, with estimated thermal terms, judges which minima off the path are so reached. But where such a minimum seemed deep enough to raise the barrier, and its way in lay within about 30 kJ/mol of that top, ωB97M-V at 25 °C settles it for all methods. Every method's barrier is along the path that is lowest by ωB97M-V, which needn't be its own lowest. Rates are Eyring's, with no tunnelling or recrossing. The continuum is that of pure water at 25 °C at every temperature, which is a rough stand-in for a hot or concentrated bath, and its own entropy is counted in the energy. Bringing molecules together costs a gas's entropy here, so a barrier from the separate reactants probably grows too fast with temperature, by roughly 15 kJ/mol in 100 K, and these rates give no reliable activation energy."}, "known_errors": "These calculations missed their check against measurements, in every method. On 31 measured rates of molecules in water, ωB97M-V's barriers are 13 kJ/mol (17%) off on average, which is over a hundredfold in rate. It orders 49 of 53 clearly different pairs of molecules' rates rightly, but its differences are about as far off as the measured ones are large. Against 19 etch rates of Si, Ge and their compounds, each taken as one site's barrier, it's 27 kJ/mol (30%) off, and orders only 16 of 21 clear pairs rightly, so it doesn't predict selectivities. Its 22 activation energies are 30 kJ/mol (51%) too low on average. No molecule tested an oxidation, fluoride's attack on Si, or any bond of Si or Ge but Si–O, and nothing tested HfO₂, ZrO₂, a low-k film or any III–V compound but AlN. For Si–Si and Si–H bonds, ωB97M-V's barriers are 4 kJ/mol (5%) off on average against five etch rates of silicon, in baths with no oxidant. In our oxidations by peroxides, ωB97M-V is on average 14 kJ/mol (about 12% of the barrier) above CCSD(T) at 100 highest saddles whose O–O is over 1.7 Å, by up to 49, but on average level with it at 292 shorter ones. So a barrier with a long O–O is probably too high, and its choice between two mechanisms with unlike O–O lengths is unreliable. The products' complex is the lowest oxidised form that was found, which may lie further steps beyond the last saddle. In our own tests, three new searches in place of the one, with an earlier and less thorough way of following them up, moved 102 barriers by 4 kJ/mol (6%) on average, 13 of them by over 10, and by at most 26. Converging and vibrating the structures again in a triple-zeta basis on every atom moved 21 smaller cases' barriers by 1.2 kJ/mol (1.4%) on average, and by at most 4. The forces leave out the grid's response. Adding it, on a finer grid, moved 34 structures' free energies by 0.3 kJ/mol on average (0.4% of a typical barrier), and by at most 3.", "separate_reactants": {"about": "The zero of every level is the cluster alone at 1 mol/L, and the etchant together with its waters at 1 mol/L, each in the continuum.", "cluster": {"centre": "Si2", "centre's_charge": 1.57, "centre's_neighbours": [{"atoms": "Si2–Si5", "group": "SiH₂(P), which leaves", "length_ang": 2.34, "bond_order": 0.87, "charge": 0.27}, {"atoms": "Si2–O1", "group": "OH", "length_ang": 1.652, "bond_order": 0.73, "charge": -0.92, "hydrogen_bonds_accepted": 0, "angle_from_the_leaving_atom": 110}, {"atoms": "Si2–O3", "group": "OH", "length_ang": 1.649, "bond_order": 0.74, "charge": -0.91, "hydrogen_bonds_accepted": 0, "angle_from_the_leaving_atom": 111}, {"atoms": "Si2–O4", "group": "OH", "length_ang": 1.644, "bond_order": 0.75, "charge": -0.91, "hydrogen_bonds_accepted": 0, "angle_from_the_leaving_atom": 116}], "highest_filled_eV": -9.053, "lowest_empty_eV": 0.71}, "etchant_with_its_waters": {"molecules": "H₂O₂ + 3 H₂O", "highest_filled_eV": -10.452}}, "mechanism": "oxidation in several steps", "lowest_path_found": [{"point": "the reactants' complex", "molecules": "Si₂H₇PO₃ + H₂O₂ + 3 H₂O", "free_energy_at_25_C_kJ_per_mol": {"ωB97M-V": 23.2, "PBE0-D3(BJ)": 20.5, "r²SCAN-D4": 16.4, "LC-ωPBE-D3(BJ)": 28.0, "ωB97M-V in C-PCM": 18.6}, "energy_without_thermal_terms_by_ωB97M-V_kJ_per_mol": -43.5, "centre": "Si2", "centre's_charge": 1.51, "centre's_neighbours": [{"atoms": "Si2–Si5", "group": "SiH₂(P), which leaves", "length_ang": 2.336, "bond_order": 0.89, "charge": 0.31}, {"atoms": "Si2–O1", "group": "OH", "length_ang": 1.664, "bond_order": 0.71, "charge": -0.89, "hydrogen_bonds_accepted": 1, "angle_from_the_leaving_atom": 111}, {"atoms": "Si2–O3", "group": "OH", "length_ang": 1.644, "bond_order": 0.78, "charge": -0.92, "hydrogen_bonds_accepted": 0, "angle_from_the_leaving_atom": 110}, {"atoms": "Si2–O4", "group": "OH", "length_ang": 1.646, "bond_order": 0.74, "charge": -0.9, "hydrogen_bonds_accepted": 1, "angle_from_the_leaving_atom": 113}]}, {"point": "saddle 1", "what": "Between the two ends of its descents, Si2–O8 forms and H25 moves from O8 to O9.", "unstable_mode_per_cm": "380i", "that_mode_mostly_changes": ["O8–H25", "O9–H25"], "free_energy_at_25_C_kJ_per_mol": {"ωB97M-V": 74.5, "PBE0-D3(BJ)": 73.5, "r²SCAN-D4": 62.2, "LC-ωPBE-D3(BJ)": 76.4, "ωB97M-V in C-PCM": 73.4}, "energy_without_thermal_terms_by_ωB97M-V_kJ_per_mol": 11.4, "centre": "Si2", "centre's_charge": 1.52, "centre's_neighbours": [{"atoms": "Si2–Si5", "group": "SiH₂(P), which leaves", "length_ang": 2.35, "bond_order": 0.86, "charge": 0.27}, {"atoms": "Si2–O1", "group": "OH", "length_ang": 1.687, "bond_order": 0.68, "charge": -0.87, "hydrogen_bonds_accepted": 1, "angle_from_the_leaving_atom": 119}, {"atoms": "Si2–O3", "group": "OH", "length_ang": 1.692, "bond_order": 0.68, "charge": -0.88, "hydrogen_bonds_accepted": 1, "angle_from_the_leaving_atom": 122}, {"atoms": "Si2–O4", "group": "OH", "length_ang": 1.737, "bond_order": 0.6, "charge": -0.95, "hydrogen_bonds_accepted": 0, "angle_from_the_leaving_atom": 95}, {"atoms": "Si2–O8", "group": "O(O)", "length_ang": 1.968, "bond_order": 0.36, "charge": -0.45, "hydrogen_bonds_accepted": 1, "angle_from_the_leaving_atom": 88}], "other_changing_bonds": [{"atoms": "O8–H25", "length_ang": 1.249, "bond_order": 0.38}, {"atoms": "O9–H25", "length_ang": 1.171, "bond_order": 0.46}]}, {"point": "intermediate 1", "what": "an adduct", "molecules": "Si₂H₈PO₅⁻ + H₃O⁺ + 2 H₂O", "free_energy_at_25_C_kJ_per_mol": {"ωB97M-V": 72.7, "PBE0-D3(BJ)": 67.6, "r²SCAN-D4": 53.3, "LC-ωPBE-D3(BJ)": 77.6, "ωB97M-V in C-PCM": 73.8}, "energy_without_thermal_terms_by_ωB97M-V_kJ_per_mol": 6.5, "centre": "Si2", "centre's_charge": 1.52, "centre's_neighbours": [{"atoms": "Si2–Si5", "group": "SiH₂(P), which leaves", "length_ang": 2.375, "bond_order": 0.82, "charge": 0.27}, {"atoms": "Si2–O1", "group": "OH", "length_ang": 1.792, "bond_order": 0.51, "charge": -0.85, "hydrogen_bonds_accepted": 1, "angle_from_the_leaving_atom": 91}, {"atoms": "Si2–O3", "group": "OH", "length_ang": 1.693, "bond_order": 0.67, "charge": -0.87, "hydrogen_bonds_accepted": 1, "angle_from_the_leaving_atom": 125}, {"atoms": "Si2–O4", "group": "OH", "length_ang": 1.699, "bond_order": 0.66, "charge": -0.88, "hydrogen_bonds_accepted": 1, "angle_from_the_leaving_atom": 121}, {"atoms": "Si2–O7", "group": "O(O)", "length_ang": 1.797, "bond_order": 0.54, "charge": -0.58, "hydrogen_bonds_accepted": 0, "angle_from_the_leaving_atom": 83}], "imaginary_modes_counted_as_real_per_cm": ["22i"]}, {"point": "saddle 2", "what": "Between the two ends of its descents, H25 moves from O11 to O4.", "unstable_mode_per_cm": "544i", "that_mode_mostly_changes": ["O4–H25", "O11–H25"], "free_energy_at_25_C_kJ_per_mol": {"ωB97M-V": 64.8, "PBE0-D3(BJ)": 58.9, "r²SCAN-D4": 48.6, "LC-ωPBE-D3(BJ)": 65.6, "ωB97M-V in C-PCM": 63.8}, "energy_without_thermal_terms_by_ωB97M-V_kJ_per_mol": 11.3, "note": "By ωB97M-V, with the thermal terms, it lies under a neighbouring minimum, and so is no barrier from that side.", "centre": "Si2", "centre's_charge": 1.54, "centre's_neighbours": [{"atoms": "Si2–Si5", "group": "SiH₂(P), which leaves", "length_ang": 2.365, "bond_order": 0.82, "charge": 0.27}, {"atoms": "Si2–O1", "group": "OH", "length_ang": 1.688, "bond_order": 0.67, "charge": -0.88, "hydrogen_bonds_accepted": 1, "angle_from_the_leaving_atom": 120}, {"atoms": "Si2–O3", "group": "OH", "length_ang": 1.679, "bond_order": 0.71, "charge": -0.92, "hydrogen_bonds_accepted": 0, "angle_from_the_leaving_atom": 123}, {"atoms": "Si2–O4", "group": "OH", "length_ang": 1.83, "bond_order": 0.44, "charge": -0.8, "hydrogen_bonds_accepted": 1, "angle_from_the_leaving_atom": 90}, {"atoms": "Si2–O8", "group": "O(O)", "length_ang": 1.791, "bond_order": 0.55, "charge": -0.58, "hydrogen_bonds_accepted": 0, "angle_from_the_leaving_atom": 84}], "other_changing_bonds": [{"atoms": "O4–H25", "length_ang": 1.216, "bond_order": 0.41}, {"atoms": "O11–H25", "length_ang": 1.194, "bond_order": 0.43}]}, {"point": "intermediate 2", "what": "an adduct", "molecules": "Si₂H₉PO₅ + 3 H₂O", "free_energy_at_25_C_kJ_per_mol": {"ωB97M-V": 55.8, "PBE0-D3(BJ)": 61.1, "r²SCAN-D4": 50.9, "LC-ωPBE-D3(BJ)": 62.9, "ωB97M-V in C-PCM": 53.3}, "energy_without_thermal_terms_by_ωB97M-V_kJ_per_mol": -7.6, "centre": "Si2", "centre's_charge": 1.49, "centre's_neighbours": [{"atoms": "Si2–Si5", "group": "SiH₂(P), which leaves", "length_ang": 2.351, "bond_order": 0.86, "charge": 0.3}, {"atoms": "Si2–O1", "group": "OH", "length_ang": 1.667, "bond_order": 0.72, "charge": -0.91, "hydrogen_bonds_accepted": 0, "angle_from_the_leaving_atom": 121}, {"atoms": "Si2–O3", "group": "OH", "length_ang": 1.672, "bond_order": 0.71, "charge": -0.89, "hydrogen_bonds_accepted": 1, "angle_from_the_leaving_atom": 122}, {"atoms": "Si2–O4", "group": "OH₂", "length_ang": 2.038, "bond_order": 0.31, "charge": -0.72, "hydrogen_bonds_accepted": 0, "angle_from_the_leaving_atom": 85}, {"atoms": "Si2–O8", "group": "O(O)", "length_ang": 1.754, "bond_order": 0.6, "charge": -0.58, "hydrogen_bonds_accepted": 0, "angle_from_the_leaving_atom": 89}]}, {"point": "saddle 3", "what": "Between the two ends of its descents, Si5–O7 forms, Si2–Si5 breaks, O7–O8 breaks, H12 moves from O1 to O9 and H22 moves from O9 to O8.", "unstable_mode_per_cm": "448i", "that_mode_mostly_changes": ["O7–O8", "Si5–O7"], "free_energy_at_25_C_kJ_per_mol": {"ωB97M-V": 104.6, "PBE0-D3(BJ)": 91.6, "r²SCAN-D4": 55.9, "LC-ωPBE-D3(BJ)": 126.9, "ωB97M-V in C-PCM": 98.9}, "energy_without_thermal_terms_by_ωB97M-V_kJ_per_mol": 45.0, "centre": "Si2", "centre's_charge": 1.62, "centre's_neighbours": [{"atoms": "Si2–Si5", "group": "SiH₂(O)(P), which leaves", "length_ang": 2.454, "bond_order": 0.65, "charge": 0.34}, {"atoms": "Si2–O1", "group": "OH₂", "length_ang": 1.758, "bond_order": 0.52, "charge": -0.73, "hydrogen_bonds_accepted": 0, "angle_from_the_leaving_atom": 110}, {"atoms": "Si2–O3", "group": "OH", "length_ang": 1.685, "bond_order": 0.67, "charge": -0.93, "hydrogen_bonds_accepted": 0, "angle_from_the_leaving_atom": 91}, {"atoms": "Si2–O4", "group": "OH", "length_ang": 1.688, "bond_order": 0.68, "charge": -0.88, "hydrogen_bonds_accepted": 1, "angle_from_the_leaving_atom": 142}, {"atoms": "Si2–O7", "group": "O(O)(Si)", "length_ang": 1.711, "bond_order": 0.65, "charge": -0.59, "hydrogen_bonds_accepted": 0, "angle_from_the_leaving_atom": 69}], "other_changing_bonds": [{"atoms": "O1–H12", "length_ang": 1.03, "bond_order": 0.64}, {"atoms": "Si5–O7", "length_ang": 2.445, "bond_order": 0.19}, {"atoms": "O7–O8", "length_ang": 1.657, "bond_order": 0.76}, {"atoms": "O9–H12", "length_ang": 1.534, "bond_order": 0.19}]}, {"point": "the products' complex", "molecules": "Si₂H₇PO₄ + 4 H₂O", "free_energy_at_25_C_kJ_per_mol": {"ωB97M-V": -535.8, "PBE0-D3(BJ)": -514.3, "r²SCAN-D4": -528.5, "LC-ωPBE-D3(BJ)": -523.8, "ωB97M-V in C-PCM": -539.5}, "energy_without_thermal_terms_by_ωB97M-V_kJ_per_mol": -599.1, "centre": "Si2", "centre's_charge": 1.93, "centre's_neighbours": [{"atoms": "Si2–Si5", "group": "SiH₂(O)(P), which leaves", "length_ang": 3.139, "bond_order": 0, "charge": 1.02}, {"atoms": "Si2–O1", "group": "OH", "length_ang": 1.647, "bond_order": 0.71, "charge": -0.91, "hydrogen_bonds_accepted": 1}, {"atoms": "Si2–O3", "group": "OH", "length_ang": 1.621, "bond_order": 0.79, "charge": -0.94, "hydrogen_bonds_accepted": 0}, {"atoms": "Si2–O4", "group": "OH", "length_ang": 1.627, "bond_order": 0.78, "charge": -0.94, "hydrogen_bonds_accepted": 0}, {"atoms": "Si2–O8", "group": "O(Si)", "length_ang": 1.637, "bond_order": 0.7, "charge": -1.02, "hydrogen_bonds_accepted": 0}]}], "barrier": {"at_25_C_kJ_per_mol": {"ωB97M-V": 104.6, "PBE0-D3(BJ)": 91.6, "r²SCAN-D4": 62.2, "LC-ωPBE-D3(BJ)": 126.9, "ωB97M-V in C-PCM": 98.9}, "range_over_the_methods_kJ_per_mol": 64.7, "that_range_as_percent_of_ωB97M-V's_barrier": 62, "by_ωB97M-V_it_runs": "from the separate reactants to saddle 3", "its_parts_by_ωB97M-V_kJ_per_mol": {"energy_in_a_vacuum": -38.8, "the_continuum": 83.7, "zero_point_energy": 3.8, "thermal_enthalpy": -3.6, "minus_T_times_entropy": 59.4}, "the_same_rise_by_the_structures'_B3LYP-D4_kJ_per_mol": 87.7}, "rates": [{"celsius": 25, "barrier_by_ωB97M-V_kJ_per_mol": 104.6, "log10_of_the_rate_per_second_with_1_mol_per_L_of_etchant": {"ωB97M-V": -5.5, "PBE0-D3(BJ)": -3.3, "r²SCAN-D4": 1.9, "LC-ωPBE-D3(BJ)": -9.4, "ωB97M-V in C-PCM": -4.5}, "log10_of_the_dilute_rate_constant_from_the_separate_reactants_by_ωB97M-V_L_per_mol_s": -5.5}, {"celsius": 80, "barrier_by_ωB97M-V_kJ_per_mol": 116.0, "log10_of_the_rate_per_second_with_1_mol_per_L_of_etchant": {"ωB97M-V": -4.3, "PBE0-D3(BJ)": -2.4, "r²SCAN-D4": 1.9, "LC-ωPBE-D3(BJ)": -7.6, "ωB97M-V in C-PCM": -3.4}}], "another_path": {"mechanism": "oxidation in several steps", "points": ["the reactants' complex", "saddle 1", "intermediate 1", {"point": "saddle 4", "what": "Between the two ends of its descents, Si5–O8 forms, Si2–Si5 breaks, O7–O8 breaks and H12 moves from O1 to O7.", "unstable_mode_per_cm": "480i", "that_mode_mostly_changes": ["O7–O8", "Si5–O8"], "free_energy_at_25_C_kJ_per_mol": {"ωB97M-V": 108.3, "PBE0-D3(BJ)": 88.4, "r²SCAN-D4": 55.7, "LC-ωPBE-D3(BJ)": 127.2, "ωB97M-V in C-PCM": 108.2}, "energy_without_thermal_terms_by_ωB97M-V_kJ_per_mol": 45.7, "centre": "Si2", "centre's_charge": 1.65, "centre's_neighbours": [{"atoms": "Si2–Si5", "group": "SiH₂(O)(P), which leaves", "length_ang": 2.474, "bond_order": 0.6, "charge": 0.3}, {"atoms": "Si2–O1", "group": "OH", "length_ang": 1.69, "bond_order": 0.67, "charge": -0.88, "hydrogen_bonds_accepted": 1, "angle_from_the_leaving_atom": 135}, {"atoms": "Si2–O3", "group": "OH", "length_ang": 1.733, "bond_order": 0.56, "charge": -0.86, "hydrogen_bonds_accepted": 1, "angle_from_the_leaving_atom": 92}, {"atoms": "Si2–O4", "group": "OH", "length_ang": 1.673, "bond_order": 0.69, "charge": -0.93, "hydrogen_bonds_accepted": 0, "angle_from_the_leaving_atom": 113}, {"atoms": "Si2–O8", "group": "O(O)(Si)", "length_ang": 1.722, "bond_order": 0.63, "charge": -0.6, "hydrogen_bonds_accepted": 0, "angle_from_the_leaving_atom": 67}], "other_changing_bonds": [{"atoms": "Si5–O8", "length_ang": 2.412, "bond_order": 0.21}, {"atoms": "O7–O8", "length_ang": 1.666, "bond_order": 0.75}]}, "the products' complex"], "barrier_at_25_C_kJ_per_mol": {"ωB97M-V": 108.3, "PBE0-D3(BJ)": 88.4, "r²SCAN-D4": 62.2, "LC-ωPBE-D3(BJ)": 127.2, "ωB97M-V in C-PCM": 108.2}}, "net_reaction": {"about": "That bond's reaction with the neutral reagent, between separate molecules in the continuum with no explicit water, each at 1 mol/L but for water, which is pure. The path's own products may differ from these, as by taking up water. Against eight measured equilibria, ωB97M-V's net reactions are 28 kJ/mol (109%) too favourable for the four in which HF replaces a borate's OH, and 6 (47%) off on average for the rest.", "smiles": "OO + O[Si](O)(O)[SiH2]P >> O + O[Si](O)(O)O[SiH2]P", "free_energy_at_25_C_kJ_per_mol": {"ωB97M-V": -550.4, "PBE0-D3(BJ)": -523.4, "r²SCAN-D4": -538.7, "LC-ωPBE-D3(BJ)": -539.2, "CCSD(T)": -559.4, "ωB97M-V in C-PCM": -552.2}, "energy_without_thermal_terms_by_ωB97M-V_kJ_per_mol": -567.1}, "starts_in_the_search": 8260, "series": ["Si(OH)₃ bound to a substituted Si, in which what changes is the group that leaves", "Si(OH)₃–SiH₂PH₂ with each etchant"], "structures_ang": {"the separate cluster": ["O -0.393 1.979 -0.287", "Si -0.224 0.755 0.810", "O 1.249 0.777 1.551", "O -1.218 1.119 2.068", "Si -0.586 -1.304 -0.241", "P 0.922 -1.603 -1.924", "H -0.029 1.864 -1.179", "H 2.030 0.522 1.036", "H -2.163 1.239 1.892", "H -0.431 -2.432 0.715", "H -1.947 -1.375 -0.836", "H 0.741 -0.302 -2.471", "H 2.048 -1.238 -1.135"], "the reactants' complex": ["O 0.413 1.551 0.650", "Si 0.740 0.063 1.319", "O -0.236 -0.260 2.602", "O 0.323 -1.005 0.138", "Si 2.985 -0.110 1.942", "P 4.332 0.065 0.116", "O -2.350 -1.542 0.163", "O -2.687 -0.587 1.190", "O -2.342 -0.150 -2.309", "O -2.308 1.688 -0.181", "O 0.400 -0.310 -2.407", "H 0.677 2.350 1.132", "H -1.180 -0.404 2.364", "H 0.447 -0.759 -0.827", "H 3.367 0.967 2.894", "H 3.250 -1.423 2.585", "H 3.696 1.235 -0.383", "H 3.566 -0.829 -0.681", "H -1.356 -1.497 0.148", "H -2.659 0.291 0.701", "H -2.535 -0.765 -1.567", "H -2.994 -0.345 -2.999", "H -1.353 1.771 0.026", "H -2.335 1.281 -1.072", "H -0.578 -0.273 -2.538", "H 0.716 -1.003 -3.006"], "saddle 1": ["O 0.251 -1.446 -0.326", "Si -0.490 -0.432 0.800", "O 0.523 0.445 1.833", "O -0.797 -1.752 1.887", "Si -2.754 0.134 0.520", "P -3.721 -1.465 -0.787", "O -0.706 0.880 -1.678", "O -0.034 1.047 -0.416", "O 2.264 1.443 -1.063", "O 2.980 1.642 1.461", "O 2.549 -1.077 -1.748", "H 0.191 -2.380 -0.073", "H 3.665 1.031 1.773", "H -1.162 1.734 -1.779", "H -3.453 0.013 1.834", "H -3.034 1.506 0.014", "H -4.965 -0.801 -0.972", "H -3.159 -1.006 -2.008", "H 0.612 0.020 2.700", "H 2.526 0.533 -1.405", "H -1.356 -1.552 2.651", "H 2.121 1.201 1.674", "H 2.383 -1.265 -2.684", "H 2.721 1.552 -0.175", "H 1.149 1.272 -0.748", "H 1.696 -1.275 -1.283"], "intermediate 1": ["O 0.848 -0.523 0.833", "Si -0.691 0.279 0.390", "O 0.204 1.661 -0.002", "O -0.922 -0.795 -0.907", "Si -1.602 -0.201 2.530", "P -1.860 -2.444 2.905", "O -2.271 1.101 0.145", "O -2.397 1.757 -1.177", "O 2.686 -0.583 -0.847", "O 1.054 -1.423 -2.661", "O 2.683 1.990 -1.028", "H 1.936 -0.586 -0.087", "H -0.359 2.369 -0.352", "H -1.777 -0.691 -1.351", "H -0.680 0.259 3.610", "H -2.934 0.388 2.840", "H -2.498 -2.719 1.665", "H -0.566 -2.825 2.452", "H 0.737 -1.427 1.165", "H -2.900 2.555 -0.939", "H 2.169 -0.913 -1.663", "H 2.847 0.413 -0.990", "H 0.270 -1.202 -2.091", "H 0.976 -0.851 -3.441", "H 3.262 2.441 -0.395", "H 1.784 1.972 -0.605"], "saddle 2": ["O -1.504 0.369 -0.095", "Si -0.331 0.763 -1.244", "O -0.739 0.540 -2.857", "O 0.191 -0.990 -1.174", "Si 1.822 1.451 -0.548", "P 1.915 1.095 1.704", "O -2.103 2.849 -1.484", "O -0.693 2.517 -1.207", "O 1.383 -2.098 2.624", "O -2.573 -1.868 1.018", "O -0.110 -2.686 0.511", "H -1.994 1.136 0.234", "H -1.004 1.353 -3.310", "H 0.805 -1.283 -1.862", "H 2.884 0.572 -1.117", "H 2.215 2.853 -0.857", "H 0.999 2.114 2.071", "H 3.086 1.845 1.987", "H 0.461 -2.494 1.314", "H -2.028 3.353 -2.312", "H 2.231 -2.571 2.639", "H 1.622 -1.158 2.469", "H -3.253 -2.255 0.446", "H -2.292 -1.033 0.567", "H 0.070 -1.835 -0.307", "H -1.061 -2.539 0.788"], "intermediate 2": ["O -0.842 -0.276 1.427", "Si 0.296 0.255 0.331", "O -0.108 -0.022 -1.268", "O 0.870 -1.700 0.392", "Si 2.501 0.709 1.007", "P 2.608 0.201 3.226", "O -1.448 2.316 0.221", "O -0.035 1.975 0.413", "O -1.075 2.266 -2.507", "O -2.088 -1.850 -1.831", "O -1.089 -3.419 0.146", "H -1.443 0.425 1.722", "H -0.364 0.778 -1.779", "H 1.502 -1.958 -0.299", "H 3.471 -0.189 0.322", "H 2.927 2.109 0.741", "H 1.754 1.262 3.633", "H 3.810 0.911 3.492", "H -1.668 -3.426 0.925", "H -1.481 2.447 -0.756", "H -0.488 2.928 -2.907", "H -1.797 2.143 -3.144", "H -1.404 -1.157 -1.662", "H -2.935 -1.420 -1.638", "H 0.118 -2.378 0.346", "H -1.593 -2.929 -0.554"], "saddle 3": ["O -0.455 -0.494 -0.768", "Si 0.300 0.224 0.648", "O 1.549 -0.894 0.829", "O 1.290 1.462 0.068", "Si -0.778 -0.604 2.692", "P -0.152 -2.800 2.891", "O -1.007 1.233 1.094", "O -1.296 2.547 0.127", "O -2.406 0.891 -1.669", "O 1.100 -1.246 -2.613", "O 2.874 0.718 -2.072", "H -1.270 -0.012 -1.172", "H 2.352 -0.734 0.309", "H 0.793 2.287 -0.070", "H -0.201 0.093 3.876", "H -2.256 -0.508 2.814", "H -1.302 -3.224 3.614", "H -0.668 -3.197 1.627", "H 0.161 -0.862 -1.524", "H -1.759 3.094 0.784", "H -3.274 0.543 -1.408", "H -2.221 1.644 -1.050", "H 1.509 -2.110 -2.442", "H 1.831 -0.576 -2.518", "H 2.933 1.420 -2.738", "H 2.353 1.105 -1.328"], "the products' complex": ["O -0.902 0.803 -0.151", "Si 0.641 1.347 0.035", "O 1.135 2.013 -1.358", "O 0.763 2.510 1.166", "Si 1.687 -1.567 0.556", "P 1.169 -2.476 -1.452", "O -1.750 -0.350 2.169", "O 1.575 0.074 0.470", "O -0.217 1.578 3.512", "O 0.804 0.463 -3.525", "O -1.714 -0.133 -2.618", "H -1.306 0.346 0.629", "H 1.076 1.460 -2.185", "H 0.441 2.264 2.073", "H 0.802 -2.052 1.644", "H 3.093 -1.913 0.870", "H -0.233 -2.498 -1.228", "H 1.390 -3.806 -0.998", "H -1.521 0.205 -1.712", "H -2.701 -0.406 2.351", "H -0.782 2.204 3.991", "H -0.830 0.888 3.170", "H 1.319 -0.353 -3.411", "H -0.127 0.198 -3.317", "H -2.399 0.457 -2.967", "H -1.415 -1.255 2.282"], "saddle 4": ["O -1.709 -0.007 -0.770", "Si -0.263 0.508 -1.476", "O 0.414 -1.079 -1.318", "O -0.381 0.528 -3.145", "Si 1.813 1.556 -0.633", "P 1.793 1.365 1.637", "O -2.042 2.730 -1.193", "O -0.481 2.165 -1.059", "O 1.265 -1.779 2.682", "O -2.433 -2.084 0.754", "O 0.036 -2.699 0.611", "H -2.292 0.764 -0.640", "H 1.289 -1.198 -1.717", "H -0.586 1.396 -3.522", "H 2.950 0.671 -1.048", "H 2.211 2.929 -1.042", "H 0.875 2.413 1.900", "H 2.961 2.111 1.942", "H 0.510 -2.348 1.449", "H -2.043 3.274 -0.387", "H 0.703 -1.783 3.474", "H 1.432 -0.827 2.493", "H -3.028 -2.675 0.266", "H -2.268 -1.307 0.153", "H 0.250 -2.050 -0.161", "H -0.976 -2.575 0.749"]}, "run_times": ["search by a learned potential (OrbMol-v2) plus a model of solvation (26 atoms): 785 s on 32 vCPUs (AMD EPYC).", "convergence of saddles, with the descents to their ends, by B3LYP-D4 in C-PCM water, in PySCF, 5 runs (26 atoms): 705 to 1,460 s each on 8 vCPUs (AMD EPYC).", "relaxation of the lowest candidates by B3LYP-D4 in C-PCM water, in PySCF, 4 runs (26 atoms): 311 to 697 s each on 8 vCPUs (AMD EPYC, Intel Xeon).", "vibrations by B3LYP-D4 in C-PCM water, in PySCF, 10 runs (13 to 26 atoms): 103 to 1,233 s each on 16 vCPUs (AMD EPYC, Intel Xeon).", "def2-TZVPD single points in PySCF, in four functionals in SMD water, and in ωB97M-V also in C-PCM and a vacuum, 15 runs (3 to 26 atoms): 18 to 1,437 s each on 4 vCPUs (AMD EPYC, Intel Xeon).", "search by a learned potential (OrbMol-v2) plus a model of solvation, 3 runs (13 to 14 atoms): 84 to 121 s each on 16 vCPUs (AMD EPYC).", "relaxation of the lowest candidates by B3LYP-D4 in C-PCM water, in PySCF, 5 runs (3 to 14 atoms): 17 to 266 s each on 4 vCPUs (AMD EPYC, Intel Xeon).", "vibrations by B3LYP-D4 in C-PCM water, in PySCF, 3 runs (3 to 13 atoms): 7 to 184 s each on 4 vCPUs (AMD EPYC, Intel Xeon).", "search by a learned potential (OrbMol-v2) plus a model of solvation, 2 runs (3 to 4 atoms): 10 to 60 s each on 4 vCPUs (AMD EPYC)."]}